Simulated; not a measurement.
{"formula": "ZrGeO4", "space_group": "I4_1/a", "property": "band gap", "method": {"name": "HSE06, without phonons or spin–orbit coupling, but for the values that name the coupling", "program": "dft"}, "notes": ["HSE06's band edges were sought on its k-mesh, at points where the ground state's bands lie at or near their edges, and where its own levels pointed to a narrower gap. So a place that symmetry doesn't fix is usually taken from those bands, and is only rough.", "Coordinates of k are in the reciprocal axes of the conventional cell."], "structure": {"origin_choice": 2, "cell": {"a": 4.873, "c": 10.594}, "sites": [["Zr", "4a", 0, 0.25, 0.125], ["Ge", "4b", 0, 0.25, 0.625], ["O", "16f", 0.1721, 0.0165, 0.2934]], "relaxed_in": "r²SCAN", "starting_structure": "a measured one from the Crystallography Open Database"}, "values": {"band_gap_eV": 5.78, "gap_type": "indirect", "valence_top_at": "Γ", "conduction_bottom_at": "near k = (0.55, 0.13, 0.02)", "least_direct_gap_eV": 5.93, "least_direct_gap_at": "near k = (0.58, 0.1, 0.03)", "band_gap_with_spin_orbit_eV": 5.77}, "ground_state": {"method": "r²SCAN", "program": "dft", "energy_above_hull_meV_per_atom": 0, "band_gap_eV": 4.6, "magnetic_order": "none"}, "notes_on_the_results": {"notes": ["The gap with spin–orbit coupling is HSE06's, less the 0.01 eV that the coupling takes from the gap in r²SCAN on this structure."], "on_the_method": {"known_error": "In our tests on crystals other than halides to which it gave 4 to 6 eV, HSE06 missed 14 measured band gaps by 0.4 eV on average, nearly always too narrow, and 28 edges of absorption by as much, either way."}}, "run_times": {"this_property": ["HSE06 single point with band energies (12 atoms, 4×4×4 k-mesh, bands at 4 k-points): 21 s on 16 vCPUs (AMD EPYC).", "r²SCAN+SOC single point with band energies (12 atoms, 75 k-points, with a search for the band edges): 1.8 min on 16 vCPUs (Intel Xeon).", "Together these used 34 vCPU-minutes.", "Of these, the runs added for a study of the band edges with spin–orbit coupling used 29 vCPU-minutes."]}}